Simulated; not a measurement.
{"formula": "HfP2S6", "space_group": "R3", "property": "dielectric response", "method": {"name": "r²SCAN perturbation theory for the field, and r²SCAN+rVV10 finite displacements for the vibrations, at 0 K", "program": "dft", "known_error": "In our tests against measurements, in r²SCAN, electronic permittivities over 5, in transition metals' compounds, were typically 16% too high (12 crystals), and static ones under 20 in those compounds were 13% off (10, mostly measured at room temperature)."}, "notes": ["The indices and the reflectance, at normal incidence, hold well below the gap and above the vibrations, and the polarisability is by Clausius and Mossotti's relation. A single permittivity is a mean over directions, and the single index and the reflectance follow from the mean electronic permittivity. The principal indices are listed lowest first, and the birefringence is their spread.", "Tensors have x along a and y in the plane of a and b, and a Born tensor is that of the atom at its site's listed position, with a row for each direction of the field. An element's sites are numbered in the structure's order.", "The listed frequencies are harmonic, at Γ and transverse, with each degenerate set given once. Stability away from Γ wasn't calculated.", "The static permittivity is for a cell that keeps its shape, so it leaves out any part from a piezoelectric strain.", "The values leave out spin–orbit coupling.", "The remaining notes are on the crystal's structure and ground state.", "The gap in r²SCAN+rVV10 is typically 20 to 30% too narrow, by our tests."], "structure": {"cell": {"a": 6.117, "c": 19.374}, "sites": [["Hf", "3a", 0, 0, 0], ["P", "3a", 0, 0, 0.2765], ["P", "3a", 0, 0, 0.3893], ["S", "9b", -0.001, 0.3611, 0.751], ["S", "9b", 0.0008, 0.636, 0.5816]], "relaxed_in": "r²SCAN+rVV10", "starting_structure": "a calculated one from the Alexandria database"}, "values": {"static_permittivity": 8.92, "electronic_permittivity": 5.85, "ionic_permittivity": 3.07, "refractive_index": 2.42, "principal_refractive_indices": [2.098, 2.564, 2.564], "birefringence": 0.467, "reflectance_below_the_gap": 0.172, "electronic_polarisability_Å3_per_formula_unit": 30.9, "static_permittivity_tensor": [[10.9, 0, 0], [0, 10.9, 0], [0, 0, 4.93]], "electronic_permittivity_tensor": [[6.58, 0, 0], [0, 6.58, 0], [0, 0, 4.4]], "born_charges_e": [{"site": "Hf", "mean": 4.18, "tensor": [[4.79, -0.02, 0], [0.02, 4.79, 0], [0, 0, 2.95]]}, {"site": "P1", "mean": 2.52, "tensor": [[3.41, 1.25, 0], [-1.25, 3.41, 0], [0, 0, 0.73]]}, {"site": "P2", "mean": 2.5, "tensor": [[3.44, -1.23, 0], [1.23, 3.44, 0], [0, 0, 0.62]]}, {"site": "S1", "mean": -1.53, "tensor": [[-2.4, -0.83, 0.36], [-1.04, -1.5, 0.49], [0.06, 0.3, -0.7]]}, {"site": "S2", "mean": -1.54, "tensor": [[-2.51, -0.95, -0.61], [-0.74, -1.36, -0.12], [-0.27, 0.1, -0.74]]}], "infrared_active_frequencies_cm-1": [102, 109, 135, 140, 166, 182, 218, 279, 282, 286, 343, 397, 443, 558, 568, 580], "permittivity_that_each_adds": [0.05, 0.07, 0.0, 0.74, 0.02, 0.11, 0.53, 0.47, 0.37, 0.0, 0.09, 0.0, 0.01, 0.22, 0.38, 0.0], "other_optical_frequencies_cm-1": [], "highest_polar_longitudinal_frequency_cm-1": 606}, "ground_state": {"method": "r²SCAN+rVV10", "program": "dft", "energy_above_hull_meV_per_atom": 0, "magnetic_order": "none"}, "notes_on_the_results": {"notes": ["Of the 3.07 that the ions add to the mean permittivity, 0.74 comes from the vibration at 140 cm⁻¹ (kinetic energy 59% S and 37% Hf), 0.53 from that at 218 cm⁻¹ (73% S and 23% P) and 0.47 from that at 279 cm⁻¹ (88% S). The polar vibrations' mean frequency, weighted by what each adds and taken over inverse squares, is 204 cm⁻¹. That leaves out those under 109 cm⁻¹, which together add only 0.05.", "The lowest optical vibration's kinetic energy is 67% S and 26% Hf, and the highest one's 82% P and 18% S."]}, "run_times": {"this_property": ["r²SCAN+rVV10 finite-difference Γ-point phonons with their ground state (9 atoms, 81 k-points): 52 s on 16 vCPUs (Intel Xeon).", "r²SCAN DFPT permittivity and Born charges with their ground state (9 atoms, 81 k-points, further k-points of its own for the field's response): 17 s on 16 vCPUs (Intel Xeon).", "Together these used 18 vCPU-minutes."]}}